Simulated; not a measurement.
{"formula": "Ta2Nb4Si3C3", "space_group": "C2/c", "property": "plasma frequency and Fermi velocity", "method": {"name": "r²SCAN", "program": "The DFT code and BoltzTraP2 26.3.1", "known_error": "In our tests on 28 metals, its plasma frequencies missed the measured ones by 13% in the median and were mostly too high, most of all in the magnets Fe and FeSn, at 1.7 and 2.6 times the measured."}, "notes": ["BoltzTraP2 interpolated the bands from 3634 irreducible k-points. The sums over the Fermi surface are at 300 K, without spin–orbit coupling. The plasma frequency is Drude's, unscreened. All electrons are taken to have one mean free path λ, which isn't calculated. Correlations that make electrons heavier are left out."], "structure": {"cell": {"a": 9.668, "b": 5.584, "c": 12.731, "beta": 104.66}, "sites": [["Ta", "8f", 0.0522, 0.0842, 0.9041], ["Nb", "8f", 0.1158, 0.4181, 0.0976], ["Nb", "8f", 0.2167, 0.4158, 0.4025], ["Si", "4e", 0, 0.5854, 0.25], ["Si", "8f", 0.1655, 0.0823, 0.2498], ["C", "4c", 0.25, 0.25, 0], ["C", "8f", 0.0821, 0.2464, 0.5]], "relaxed_in": "r²SCAN", "starting_structure": "a calculated one from the Open Quantum Materials Database"}, "values": {"plasma_frequency_eV": 4.17, "rms_fermi_velocity_1e5_m_per_s": 5.6, "resistivity_times_mean_free_path_1e-16_ohm_m2": 16.8, "lowest_plasma_frequency_eV": 3.78, "highest_plasma_frequency_eV": 4.86, "resistivity_times_mean_free_path_along_best_axis_1e-16_ohm_m2": 12.9, "resistivity_times_mean_free_path_along_worst_axis_1e-16_ohm_m2": 19.8}, "ground_state": {"method": "r²SCAN", "program": "dft", "energy_above_hull_meV_per_atom": 83, "magnetic_order": "none"}, "notes_on_the_results": {"notes": ["The plasma frequency is 4.86 eV normal to the ab plane, 3.79 along a and 3.78 along b, with a root mean square of 4.17. On their own k-mesh, these sums have 0.29 states per eV and atom at the Fermi level.", "The resistivity times λ is 12.9 × 10⁻¹⁶ Ω m² normal to the ab plane, 19.7 along a and 19.8 along b, with a harmonic mean of 16.8."]}, "run_times": {"this_property": ["r²SCAN single point with band energies, 13 runs (24 atoms, 144 k-points): from 32 s (bands at 72 k-points) to 91 s (bands at 909 k-points) on 16 vCPUs, summing to 14 min.", "BoltzTraP2, band interpolation and Boltzmann transport, 4 runs (24 atoms): from 4 s (10 bands, 72 irreducible k-points) to 12 s (10 bands, 1,248 irreducible k-points) on 4 vCPUs (Intel Xeon), summing to 27 s.", "BoltzTraP2, band interpolation and Boltzmann transport (24 atoms, 11 bands, 3,634 irreducible k-points): 29 s on 32 vCPUs (AMD EPYC).", "Together these used 4.0 vCPU-hours."]}}